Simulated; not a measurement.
{"formula": "TaRhPt2", "space_group": "I4/mmm", "property": "plasma frequency and Fermi velocity", "method": {"name": "r²SCAN", "program": "The DFT code and BoltzTraP2 26.3.1", "known_error": "In our tests on 28 metals, its plasma frequencies missed the measured ones by 13% in the median and were mostly too high, most of all in the magnets Fe and FeSn, at 1.7 and 2.6 times the measured."}, "notes": ["BoltzTraP2 interpolated the bands from 301 irreducible k-points. The sums over the Fermi surface are at 300 K, without spin–orbit coupling. The plasma frequency is Drude's, unscreened. All electrons are taken to have one mean free path λ, which isn't calculated. Correlations that make electrons heavier are left out."], "structure": {"cell": {"a": 3.884, "c": 8.055}, "sites": [["Ta", "2a", 0, 0, 0], ["Rh", "2b", 0, 0, 0.5], ["Pt", "4d", 0, 0.5, 0.25]], "relaxed_in": "r²SCAN", "starting_structure": "a calculated one from the Alexandria database"}, "values": {"plasma_frequency_eV": 3.52, "rms_fermi_velocity_1e5_m_per_s": 3.7, "resistivity_times_mean_free_path_1e-16_ohm_m2": 16.5, "lowest_plasma_frequency_eV": 3.32, "highest_plasma_frequency_eV": 3.88, "resistivity_times_mean_free_path_along_best_axis_1e-16_ohm_m2": 13.9, "resistivity_times_mean_free_path_along_worst_axis_1e-16_ohm_m2": 18.3}, "ground_state": {"method": "r²SCAN", "program": "dft", "energy_above_hull_meV_per_atom": 38, "magnetic_order": "none"}, "notes_on_the_results": {"notes": ["The plasma frequency is 3.32 eV in the ab plane and 3.88 along c, with a root mean square of 3.52. On their own k-mesh, these sums have 0.53 states per eV and atom at the Fermi level.", "The resistivity times λ is 18.3 × 10⁻¹⁶ Ω m² in the ab plane and 13.9 along c, with a harmonic mean of 16.5.", "The remaining notes are on the crystal's structure and ground state.", "The crystal lies 38 meV per atom above another structure of this formula, one from our own calculations in space group Cmcm."]}, "run_times": {"this_property": ["r²SCAN single point with band energies, 3 runs (4 atoms, 800 k-points): from 10 s (bands at 114 k-points) to 21 s (bands at 320 k-points) on 4 vCPUs (Intel Xeon), summing to 52 s.", "BoltzTraP2, band interpolation and Boltzmann transport, 2 runs (4 atoms, 6 bands): 11 s (114 irreducible k-points) and 13 s (301 irreducible k-points) on 4 vCPUs (AMD EPYC).", "Together these used 5.1 vCPU-minutes."]}}